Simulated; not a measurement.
{"formula": "CaSc2Au3", "space_group": "P4/mmm", "property": "Mössbauer parameters", "of": {"nucleus": "197Au"}, "method": {"name": "r²SCAN", "program": "dft", "known_error": "Those of linear gold(I) were 11 to 38% too small, and those of square-planar gold(III) up to 1.9 mm/s off, most of all where the measured one is near zero."}, "notes": ["Spin–orbit coupling is left out, which can move the gradients at and beside Au. In our tests it moved some heavy elements' by next to nothing, and Bi's in Bi₂Se₃ by over half.", "The line was fitted to shifts from −1.47 to +2.45 mm/s, so one outside that range may be further off."], "structure": {"cell": {"a": 3.45, "c": 10.42}, "sites": [["Ca", "1a", 0, 0, 0], ["Sc", "2g", 0, 0, 0.3396], ["Au", "1d", 0.5, 0.5, 0.5], ["Au", "2h", 0.5, 0.5, 0.1986]], "relaxed_in": "r²SCAN", "starting_structure": "a calculated one from the Alexandria database"}, "values": {"sites": {"Au1": {"isomer_shift_mm_per_s": null, "quadrupole_splitting_mm_per_s": -1.0, "Vzz_1e21_V_per_m2": -9.45, "asymmetry": 0, "Vzz_axis": "along c (towards a neighbouring Au)"}, "Au2": {"isomer_shift_mm_per_s": null, "quadrupole_splitting_mm_per_s": -0.25, "Vzz_1e21_V_per_m2": -2.36, "asymmetry": 0, "Vzz_axis": "along c (towards a neighbouring Au)"}}}, "ground_state": {"method": "r²SCAN", "program": "dft", "energy_above_hull_meV_per_atom": 7, "magnetic_order": "none"}, "notes_on_the_results": {"notes": ["The parameters are for atoms at rest. Velocities are for the γ ray of 77.3 keV. The splitting has the sign of eQVzz, for the ground level's tabulated quadrupole moment Q of +547 mb (Stone, IAEA, INDC(NDS)-0833, 2021). A site's number counts its element's sites in the structure's order.", "At Au1 the isomer shift comes out as +5.22 mm/s.", "At Au2 the isomer shift comes out as +6.18 mm/s.", "By Löwdin's projections in the DFT code, Au1's d orbitals hold 9.61 electrons, and dxy + dx²−y² − (dxz + dyz)/2 − dz² is +0.01, with z along the axis of Vzz; Au2's d orbitals hold 9.63 electrons, and dxy + dx²−y² − (dxz + dyz)/2 − dz² is −0.01, with z along the axis of Vzz. These counts move charge from anions to cations, so they compare only between sites with like neighbours, and to about 0.03 electron. A positive imbalance makes Vzz more positive, but uneven p orbitals, which aren't counted, often outweigh it.", "The isomer shift is against a source in Pt, from the density at the nucleus by a straight line that is fitted to the measured shifts of 12 sites. It misses those by nearly a fifth of their range, so the shift isn't given as a value."]}, "run_times": {"this_property": ["r²SCAN single point with electric field gradients (6 atoms, 3,240 k-points): 91 s on 4 vCPUs (Intel Xeon).", "r²SCAN single point with electric field gradients on a coarser k-mesh as a check (6 atoms, 1,452 k-points): 28 s on 4 vCPUs (Intel Xeon).", "r²SCAN single point (6 atoms, 726 k-points): 14 s on 4 vCPUs (AMD EPYC).", "Together these used 8.9 vCPU-minutes."]}}